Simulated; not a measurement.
{"formula": "Y4Si3", "space_group": "I-43d", "property": "relaxed structure and formation energy", "method": {"name": "r²SCAN", "program": "dft", "known_error": "On alloys and other crystals with few anions or none in our tests, it missed measured formation enthalpies by 0.05 eV per atom and volumes by 1.5% on average. Its competing phases and elements may have used one too. Put on one zero, their energies agreed within 0.13 meV per atom in nine of ten, but about one magnetic run in fifty ended in another state."}, "notes": ["A learned potential took the relaxation's first steps, and DFT finished it. No distortion of lower symmetry was looked for, except any that an order of spins or orbitals brings, so the crystal may be unstable against one.", "The hull is built from a list of measured and predicted phases of these elements, in the same method. Most of those were relaxed by a learned potential and then loosely by DFT, which in a few left the potential's cell as it was.", "In our tests the cohesive energies of 22 transition metals missed by 0.4 eV per atom on average, and a compound carries its elements' errors in proportion.", "The states at the Fermi level are averaged over about 0.1 eV.", "The formation energy is relative to hcp Y (ferromagnetic in r²SCAN, unlike the real metal; the moments lower it by about 40 meV per atom) and diamond Si.", "Our list of phases has no other structure of this formula, so none was compared."], "values": {"formation_energy_eV_per_atom": -0.828, "energy_above_hull_meV_per_atom": 6, "cohesive_energy_eV_per_atom": 5.18, "band_gap_eV": 0.0, "states_at_fermi_level_per_eV_per_atom": 0.07, "unenhanced_sommerfeld_coefficient_mJ_per_K2_per_mol_of_atoms": 0.16, "density_g_per_cm3": 4.3, "volume_Å3_per_atom": 24.29, "magnetic_order": "none", "dimensions_of_bonding": 3, "is_polar": false, "nearest_neighbours_Å": {"Y–Si": 2.88}, "neighbours": {"Y": "6 Si (3 at 2.88 and 3 at 3.22 Å) and 3 Y at 3.44 Å", "Si": "8 Y (4 at 2.88 and 4 at 3.22 Å)"}, "lowest_mixture_of_other_formulas": [{"formula": "Y5Si3", "space_group": "P6_3/mcm", "share_of_atoms": 0.571, "formation_energy_eV_per_atom": -0.784, "structure_is_from": "the Materials Project"}, {"formula": "YSi", "space_group": "Cmcm", "share_of_atoms": 0.429, "formation_energy_eV_per_atom": -0.9, "structure_is_from": "the Materials Project"}], "energy_above_that_mixture_meV_per_atom": 6}, "structure": {"cell": {"a": 8.795}, "sites": [["Y", "16c", 0.0658, 0.0658, 0.0658], ["Si", "12a", 0.375, 0, 0.25]], "relaxed_in": "r²SCAN", "before_relaxation": {"source": "a calculated one, made by putting other elements into a structure from the Materials Project or the Crystallography Open Database and relaxing it with the learned potential PET-OMat", "space_group": "I-43d", "cell": {"a": 8.775}, "sites": [["Y", "16c", 0.0667, 0.0667, 0.0667], ["Si", "12a", 0.375, 0, 0.25]]}}, "notes_on_the_results": {"notes": ["The relaxed crystal is itself among the listed phases, one from OQMD.", "No lower state came from starting with parallel spins.", "It has no gap, as the valence and conduction bands overlap, by at least 0.27 eV."]}, "run_times": {"relaxation_and_ground_state": ["The learned potential PET-MAD, first guess at the structure, which DFT may not use (14 atoms): 13 s on 4 vCPUs (Intel Xeon).", "r²SCAN single point, 5 runs (14 atoms): from 9 s (5×5×5 k-mesh, light settings) to 51 s (5×5×5 k-mesh, spin-polarised, light settings) on 4 vCPUs, summing to 1.9 min.", "r²SCAN relaxation (14 atoms, 5×5×5 k-mesh, 4 steps): 19 s on 4 vCPUs (Intel Xeon Platinum 8259CL).", "r²SCAN single point with band energies, 6 runs (14 atoms, 5×5×5 k-mesh): from 17 s (bands at 14 k-points) to 61 s (bands at 108 k-points) on 4 vCPUs (Intel Xeon 6975P-C), summing to 3.5 min.", "Together these used 24 vCPU-minutes."]}}